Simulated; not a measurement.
{"formula": "Bi2O2Se", "space_group": "I4/mmm", "property": "point defect", "of": {"defect": "Se vacancy"}, "method": {"name": "HSE06 supercell at one k-point, with the atoms relaxed from where r²SCAN left them after a search in PBEsol, and corrected for its size, with r²SCAN's changes of energy in a larger supercell of 120 atoms", "program": "VASP 6.6.1, with our DFT code for the band gap and the permittivities, and pydefect 0.10.1 for the correction", "known_error": "Seven anion vacancies' levels were 0.5 eV from measured ones on average; those tests had no larger supercell and no relaxation in the hybrid."}, "notes": ["A shallow level's depth isn't the hybrid's own, since the model takes its mass and permittivity from the study in r²SCAN.", "The remaining notes are on the crystal's structure and ground state.", "Without spin–orbit coupling, the gap in r²SCAN of a compound of Pb, Bi or Po can be far wider than the real one, as it is in PbTe and Bi₂Te₃.", "With spin–orbit coupling a gap in r²SCAN is usually too narrow, so it needn't be nearer the real one than the gap without."], "caution": "Some of these results are doubtful; see the notes after them.", "values": {"host_band_gap_eV": 1.08, "stable_charges": [2, 1, 0], "further_charges_may_be_stable": true, "transition_levels": [{"charges": "+2/+1", "above_valence_band_eV": 1.08, "below_conduction_band_eV": 0.0, "kind": "shallow donor"}, {"charges": "+1/0", "above_valence_band_eV": 1.08, "below_conduction_band_eV": 0.0, "kind": "shallow donor"}]}, "structure": {"cell": {"a": 3.893, "c": 12.287}, "sites": [["Bi", "4e", 0, 0, 0.3524], ["O", "4d", 0, 0.5, 0.25], ["Se", "2a", 0, 0, 0]], "relaxed_in": "r²SCAN", "starting_structure": "a calculated one from the Materials Project"}, "ground_state": {"method": "r²SCAN", "program": "our DFT code", "energy_above_hull_meV_per_atom": 0, "magnetic_order": "none"}, "notes_on_the_results": {"notes": ["Charges from +2 to 0 were calculated, in a supercell of 60 atoms whose images lie 11.0 Å apart. There, at one mean-value k-point, away from Γ, VASP relaxed five defect structures with PBEsol, and then, with r²SCAN, the best at each charge that the defect held. A relaxation stops, often at its first step in the second functional, once it is predicted to gain under 4 meV more in the first or 8 meV in the second, and that gain is counted. One that runs out of steps may have up to 50 meV left. The size correction (after Kumagai and Oba) uses a static permittivity taken as 165 to over 200 by axis. In our DFT code's perturbation theory with r²SCAN a polar vibration is too near zero in frequency to fix the permittivity, and that vibration is taken as real and very soft.", "VASP then relaxed the perfect cell and three of the defect's structures in HSE06, on the same lattice. The perfect cell's atoms moved by up to 0.01 Å, which gained 0.01 eV, and the defect's structures were given the same moves beforehand. The valence-band top is the perfect cell's highest level, moved by r²SCAN's step from its k-point to the true top. The gap of 1.08 eV is HSE06's by our DFT code on r²SCAN's structure, less the 0.01 eV by which relaxing narrowed it at the cell's k-point. These values leave out spin–orbit coupling, which narrows the ground state's gap by 0.26 eV.", "With r²SCAN, VASP also relaxed the states that are stable or nearly so in a larger supercell, of 120 atoms whose images lie 14.0 Å apart, and corrected them likewise. That changed their energies by 0.00 eV at +2. HSE06 wasn't run in that cell, and its energies at those charges are given the same changes.", "As the Fermi level rises through the gap, the defect's charge goes from +2 to +1, then 0. (+2/+1) is shallow: no deeper state of its electron was found, and a hydrogen-like model with a calculated band mass of 0.19 free-electron masses binds it by under 0.01 eV. (+1/0) is shallow: no deeper state of its electron was found, and a hydrogen-like model with a calculated band mass of 0.19 free-electron masses binds it by under 0.01 eV. No negative state was found to be stable in the gap.", "Counting from the valence-band top, the study from r²SCAN's energies, in HSE06's gap of 1.09 eV on r²SCAN's structure, has (+2/+1) shallow, under 0.01 eV from the conduction-band bottom by a hydrogen-like model; (+1/0) shallow, under 0.01 eV from the conduction-band bottom by a hydrogen-like model.", "At a charge of +2, its 8 nearest Bi (at first 3.30 Å away) move about 0.1 Å outwards, its 8 nearest O (at first 3.64 Å away) move by under 0.05 Å on average, and its 4 nearest Se (at first 3.89 Å away) move about 0.1 Å inwards.", "The defect's own relaxation in HSE06 gained 0.03 eV at +2, 0.03 eV at +1 and 0.03 eV at 0.", "No run was made at a negative charge, since the search stops where PBEsol shows no level of the defect's own for more electrons, so such a state isn't ruled out."]}, "run_times": {"this_property": ["Our DFT code, r²SCAN single point, 2 runs (5 atoms): 5 s (100 k-points) and 5 s (400 k-points) on 4 vCPUs (AMD EPYC).", "Our DFT code, HSE06 single point with band energies (5 atoms, 147 k-points, bands at 4 k-points): 31 s on 16 vCPUs (AMD EPYC).", "Our DFT code, r²SCAN single point with band energies (5 atoms, 243 k-points, bands at 4 k-points): 6 s on 4 vCPUs (AMD EPYC).", "Our DFT code, r²SCAN DFPT Γ-point phonons, permittivity and Born charges with their ground state (5 atoms, 147 k-points, 1,176-point k-mesh for the density and further k-points of its own for the field's response): 49 s on 4 vCPUs (AMD EPYC).", "Our DFT code, r²SCAN DFPT Γ-point phonons with their ground state (5 atoms, 800 k-points): 22 s on 16 vCPUs (AMD EPYC).", "pydefect, finite-size charge corrections, 8 runs: 2 to 3 s each on 4 vCPUs (AMD EPYC), summing to 22 s.", "Its runs, timed or not, include those on the perfect crystal, and the semilocal search for the defect's structures."]}}